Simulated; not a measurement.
{"formula": "EuDyCuS3", "space_group": "Pnma", "property": "band gap and magnetic moments under pressure", "method": {"name": "r²SCAN, from cells of slightly less and more volume with the shape and atoms relaxed, at 0 K", "program": "our DFT code", "known_error": "In our tests of r²SCAN on nine mostly stiff crystals without moments, the gap's dE/d ln V was on average 1.0 eV from the measured one and its dE/dP 7 meV per GPa, though a soft crystal's error per GPa can be many times that, and those tests say nothing of a magnet's slopes; none of those tests used our PAW files with 4f in the core."}, "notes": ["With 4f held in the core, the band edges are those of the other electrons, and the real crystal may have a 4f level between them.", "The remaining notes are on the crystal's structure and ground state.", "Dy is calculated as trivalent, with its 4f electrons held in the core, so their moment and levels are left out. Its PAW file is pslibrary's, regenerated with an added f projector that was set by agreement with VASP.", "r²SCAN can make the volume of a compound of divalent Eu 5% too small.", "r²SCAN puts europium's filled 4f states too high, so the real gap may be much wider than r²SCAN's.", "r²SCAN can choose the wrong magnetic order, or give one to a crystal that really has none."], "caution": "Some of these results are doubtful; see the notes after them.", "structure": {"cell": {"a": 10.229, "b": 3.897, "c": 12.779}, "sites": [["Eu", "4c", 0.2202, 0.25, 0.0005], ["Dy", "4c", 0.4802, 0.25, 0.7596], ["Cu", "4c", 0.2684, 0.25, 0.275], ["S", "4c", 0.0975, 0.25, 0.3933], ["S", "4c", 0.2351, 0.25, 0.6708], ["S", "4c", 0.4511, 0.25, 0.3826]], "relaxed_in": "r²SCAN", "starting_structure": "a calculated one from the Materials Project"}, "values": {"gap_slope_with_pressure_meV_per_GPa": -10.9, "gap_slope_with_log_volume_eV": 0.66, "least_direct_gap_slope_with_log_volume_eV": 0.65, "log_moment_slope_with_log_volume": 0.04, "hydrostatic_bulk_modulus_GPa": 60.6}, "ground_state": {"method": "r²SCAN", "program": "our DFT code", "energy_above_hull_meV_per_atom": 0, "band_gap_eV": 0.16, "magnetic_order_without_the_4f_moments_of_Dy": "antiferromagnetic", "kind_of_order_is_decided_in_this_method": false}, "notes_on_the_results": {"notes": ["With 1% less and more volume (steps of 0.01 in ln V), and the shape and atoms relaxed, in the same magnetic order, the pressure changes by +0.62 and −0.59 GPa, which is a bulk modulus of 60.6 GPa. Each 1% of volume changes a by 0.33%, b by 0.24% and c by 0.43%.", "The r²SCAN gap changes by −6 meV when squeezed and by +7 meV when stretched, so dE/d ln V is 0.66 eV and dE/dP is −10.9 meV per GPa.", "The gap stays direct, so the least direct gap has nearly the same slope.", "The integral of the spin density's size, which is 1.18 μB per atom, changes by −0.04% when squeezed and by +0.04% when stretched, so d ln m/d ln V is 0.04.", "A slope of under 1 eV in the volume is within the method's error, so even its sign is unsure.", "The remaining notes are on the crystal's structure and ground state.", "The magnetic order is undecided, since the lowest states are too close to rank with confidence."]}, "run_times": {"this_property": ["Our DFT code, r²SCAN relaxation in a fixed cell, 6 runs (24 atoms, 84 k-points, spin-polarised): from 54 s (1 step) to 2.5 min (4 steps) on 16 vCPUs (AMD EPYC), summing to 9.9 min.", "Our DFT code, r²SCAN single point with band energies, 3 runs (24 atoms, 84 k-points, spin-polarised): from 82 s (bands at 78 k-points) to 1.7 min (bands at 75 k-points) on 16 vCPUs (AMD EPYC), summing to 4.6 min.", "Together these used 3.9 vCPU-hours."]}}